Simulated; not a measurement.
{"material": "amorphous SiO₂/largely crystalline HfO₂ with an oxide layer of 75% Sr and 25% Y", "family": "dipole layers between amorphous silica and largely crystalline hafnia", "design": {"dopant": "Y", "codopant": "Sr", "share": 75}, "added_cations_1e14_per_cm2": {"Sr": 5.44, "Y": 1.81}, "method": "Learned potentials made this structure. NEP89 quenched the two films, and PET-MAD relaxed them, and then, with every mass set to 25 u, melted the middle of the stack at 5000 K, held it at 3200 K for 4.5 ps, cooled it to 1400 K in 9 ps and then to 100 K, and relaxed it. r²SCAN at 500 eV (PAW, Γ point, dipole correction) then relaxed it for up to 12 steps, towards 0.12 eV/Å. Atoms tagged 0 stayed where the potentials put them, and those tagged 2 moved as one body. The undoped stacks' and crystalline oxides' values were calculated beforehand in the DFT code, with the same PAW files. A threshold shift is the vacuum step of a blank, which is the same stack with a layer of HfO₂, less this stack's.", "check_against_measurements": "This method missed its check: for six elements, differences between mean shifts were 0.32 V off, where 0.25 was allowed and predicting no change gives 0.44. That supports a large change's direction, and not its size. The other quantities are unchecked. Measured with Sr alone, in other stacks: the most negative of five caps of unknown dose (Kirsch et al., Applied Physics Letters, 2008), whose shifts were 0.25 to 0.6 V in size (Sivasubramani et al., VLSI Symposium 2007). Measured with Y alone, in other stacks: −0.14 V for 0.1 nm of its oxide, and −0.22 V for 0.7 nm (Zheng et al., IEEE Transactions on Electron Devices, 2022).", "limits": "There is no silicon channel, gate metal or fixed charge, and the layer was put at the interface by hand. The potentials have no explicit long-range electrostatics. PET-MAD's energies favour large dipoles more than r²SCAN's do, so it probably exaggerates differences between layers. The slab's free faces can set its gap. The melt's height is fixed by an assumed volume for each oxide, which the added thickness mostly repeats.", "note": "This is one small glass. Its step scatters from glass to glass by 0.6 to 1.2 V, depending on the layer, so only the mean of many is a prediction. A state's shares are as the DFT code divides it among the atoms, and another division would give other shares.", "zero_of_the_shifts": "The blank only adds HfO₂ to HfO₂, which should shift nothing, yet its vacuum step lies 0.26 ± 0.05 V from that of the stack with no layer, for an unknown cause. So the zero of these shifts is unsure by about that much, and those from the blank were mostly more negative than the measured ones.", "threshold_shift_of_all_cells_V": {"mean": -1.021, "standard_error": 0.069, "cells": 126, "mean_from_the_stack_with_no_layer": -0.76}, "r2SCAN": {"vacuum_step_hafnia_less_silica_eV": -1.358, "slab_gap_eV": 3.417, "highest_filled_state_shares": {"Si": 0.01, "O": 0.95, "Hf": 0.0, "Sr": 0.02, "Y": 0.0}, "lowest_empty_state_shares": {"Si": 0.0, "O": 0.39, "Hf": 0.61, "Sr": 0.0, "Y": 0.0}, "threshold_shift_V": -0.258, "largest_force_left_eV_per_angstrom": 0.111, "dopants": {"Sr": {"effective_coordination_number": 5.08, "oxygen_bond_angstrom": 2.52, "share_of_its_oxygens_on_Si": 0.5, "share_of_its_oxygens_on_Hf": 0.5}, "Y": {"effective_coordination_number": 5.19, "oxygen_bond_angstrom": 2.233, "share_of_its_oxygens_on_Si": 0.33, "share_of_its_oxygens_on_Hf": 0.67}}, "Si_O_Si_bridges": 44, "oxygens_on_one_Si": 8, "O_O_bonds": 0}, "structure_from_the_learned_potentials": {"cell_angstrom": [10.5, 10.5, 29.0], "elements": "Si O Si O O O O O O Si O O O O Si Si O Si O Si O O O O Si O Si Si O O Si O O Si Si Si O O O Si O Si O O O Si Si Si Si O O O O O O O O O O O Si Si O O Si O O Si O O O O Hf O O O O O O O O O O O Hf Hf Hf O Hf O O O O O Hf Hf O O Hf O Hf O O O Hf O O O O Hf Hf O O Hf O O O O Hf Hf O O Hf Hf O O Hf O O Hf O O O Hf Hf O O O Hf O Hf O Hf O O Sr O Y O Sr O O O O Sr Sr Sr Y O O Sr", "tags": "11101010110010101110000110000110000010011010110111100110111000100001110011112122211211121222111221212222121122212221211121121112211112211221222211111111111111111", "positions_angstrom": [[3.878, 7.959, 14.081], [10.463, 0.855, 10.295], [3.13, 9.761, 11.53], [9.895, 1.526, 6.106], [4.491, 2.972, 10.263], [2.95, 8.216, 5.384], [5.715, 8.397, 9.812], [3.954, 6.67, 8.808], [8.252, 2.866, 12.78], [0.212, 0.422, 11.876], [7.539, 0.433, 5.337], [5.524, 9.154, 5.309], [0.774, 6.968, 11.894], [8.316, 4.594, 7.749], [6.786, 9.08, 10.816], [4.426, 3.384, 8.632], [0.694, 4.125, 13.869], [7.249, 4.512, 8.954], [1.958, 2.437, 10.145], [0.412, 2.685, 6.649], [1.203, 8.597, 7.295], [1.874, 0.763, 8.273], [1.94, 2.366, 6.232], [7.003, 5.93, 9.698], [8.088, 6.397, 10.804], [10.326, 4.081, 6.084], [7.068, 9.426, 5.779], [8.041, 10.284, 8.378], [0.317, 2.795, 8.278], [3.75, 8.78, 12.608], [0.941, 3.35, 12.531], [9.375, 7.399, 7.329], [2.1, 6.208, 6.878], [9.219, 7.242, 5.712], [4.06, 9.236, 6.038], [2.875, 1.327, 7.083], [0.652, 1.74, 12.736], [3.12, 4.274, 8.303], [8.546, 5.795, 5.387], [8.706, 3.844, 11.621], [6.272, 9.902, 12.047], [1.636, 7.568, 6.105], [7.794, 7.886, 11.296], [5.764, 4.244, 8.278], [7.828, 3.531, 10.185], [3.198, 2.383, 11.114], [8.265, 1.59, 6.214], [4.296, 8.259, 9.072], [0.45, 6.785, 10.365], [2.631, 3.373, 12.282], [7.621, 10.178, 9.907], [0.289, 7.352, 5.179], [3.415, 0.221, 6.039], [9.498, 6.087, 10.107], [3.277, 9.113, 10.038], [9.588, 9.929, 8.043], [8.079, 5.345, 12.068], [4.734, 8.936, 15.041], [9.654, 10.091, 12.705], [7.849, 1.303, 7.793], [10.303, 8.498, 8.092], [2.657, 5.803, 8.353], [1.522, 5.951, 9.482], [7.112, 9.356, 7.411], [8.732, 4.411, 6.205], [4.313, 8.902, 7.59], [8.168, 8.371, 5.178], [0.914, 1.645, 9.239], [1.542, 9.916, 11.905], [0.177, 8.22, 9.624], [4.19, 2.051, 7.729], [7.878, 3.098, 5.713], [6.204, 2.344, 16.101], [4.249, 5.842, 20.222], [0.667, 5.85, 20.19], [9.663, 0.86, 18.043], [0.733, 4.253, 23.822], [7.81, 0.993, 16.168], [4.234, 4.254, 23.822], [0.734, 9.503, 23.822], [9.486, 1.844, 21.812], [3.93, 2.878, 19.255], [4.745, 3.863, 16.137], [7.734, 9.502, 23.821], [7.721, 10.375, 17.902], [9.046, 7.746, 16.38], [5.845, 7.38, 19.638], [4.235, 9.502, 23.822], [2.531, 6.946, 19.684], [5.985, 9.82, 22.002], [5.983, 1.846, 21.812], [9.485, 9.819, 22.001], [7.805, 6.271, 20.016], [3.973, 8.108, 19.078], [0.605, 4.586, 18.257], [2.484, 8.352, 23.393], [4.231, 7.062, 23.76], [0.815, 3.885, 16.533], [9.485, 3.102, 23.394], [7.649, 3.719, 16.184], [4.235, 5.687, 22.292], [7.736, 4.253, 23.822], [7.737, 7.061, 23.762], [4.236, 1.812, 23.769], [9.632, 7.238, 19.715], [2.484, 4.571, 22.004], [7.841, 6.178, 16.261], [9.13, 8.859, 18.64], [9.485, 4.566, 22.0], [5.985, 3.102, 23.395], [9.485, 8.351, 23.393], [6.466, 9.101, 19.007], [0.734, 7.06, 23.766], [4.236, 0.44, 22.296], [2.479, 7.098, 21.808], [4.262, 0.568, 20.225], [0.735, 1.812, 23.768], [1.05, 2.974, 19.418], [7.734, 4.986, 17.853], [0.546, 9.824, 18.168], [2.486, 1.85, 21.814], [2.299, 0.331, 18.05], [9.658, 2.015, 19.675], [2.484, 3.104, 23.397], [0.659, 0.564, 20.199], [0.294, 8.928, 16.459], [2.514, 1.522, 19.647], [5.986, 4.57, 22.004], [5.985, 7.095, 21.81], [5.762, 1.918, 19.621], [6.403, 3.582, 18.696], [1.014, 8.298, 19.429], [7.734, 1.078, 19.934], [7.736, 0.437, 22.295], [0.734, 5.689, 22.292], [5.829, 1.02, 17.794], [9.708, 6.211, 17.952], [7.735, 1.811, 23.764], [0.736, 0.439, 22.295], [6.003, 6.168, 18.08], [7.737, 5.686, 22.293], [9.488, 7.095, 21.81], [5.984, 8.352, 23.392], [2.486, 9.823, 22.005], [5.914, 1.73, 14.308], [6.673, 5.464, 14.388], [10.332, 3.81, 11.385], [0.453, 8.318, 13.51], [9.125, 7.776, 14.448], [6.292, 1.749, 11.951], [2.316, 7.673, 14.525], [4.567, 6.492, 13.957], [3.666, 0.869, 11.541], [9.186, 3.752, 18.773], [7.06, 9.843, 14.343], [4.356, 9.584, 17.294], [2.595, 5.092, 14.977], [4.427, 4.645, 18.134], [7.515, 8.943, 16.531], [2.394, 5.678, 18.096], [9.656, 2.612, 15.214]]}, "structure_after_r2SCAN": {"cell_angstrom": [10.5, 10.5, 29.0], "elements": "Si O Si O O O O O O Si O O O O Si Si O Si O Si O O O O Si O Si Si O O Si O O Si Si Si O O O Si O Si O O O Si Si Si Si O O O O O O O O O O O Si Si O O Si O O Si O O O O Hf O O O O O O O O O O O Hf Hf Hf O Hf O O O O O Hf Hf O O Hf O Hf O O O Hf O O O O Hf Hf O O Hf O O O O Hf Hf O O Hf Hf O O Hf O O Hf O O O Hf Hf O O O Hf O Hf O Hf O O Sr O Y O Sr O O O O Sr Sr Sr Y O O Sr", "tags": "11101010110010101110000110000110000010011010110111100110111000100001110011112122211211121222111221212222121122212221211121121112211112211221222211111111111111111", "positions_angstrom": [[4.028, 7.785, 13.93], [10.454, 0.856, 10.299], [3.157, 9.762, 11.51], [9.895, 1.526, 6.106], [4.496, 2.976, 10.258], [2.95, 8.216, 5.384], [5.749, 8.335, 9.741], [3.954, 6.67, 8.808], [8.302, 2.762, 12.676], [0.229, 0.418, 11.876], [7.539, 0.433, 5.337], [5.524, 9.154, 5.309], [0.925, 7.034, 11.886], [8.316, 4.594, 7.749], [6.767, 9.03, 10.771], [4.426, 3.384, 8.632], [0.63, 4.189, 13.755], [7.246, 4.515, 8.942], [1.973, 2.411, 10.148], [0.412, 2.685, 6.649], [1.203, 8.597, 7.295], [1.874, 0.763, 8.273], [1.94, 2.366, 6.232], [7.05, 5.931, 9.692], [8.112, 6.38, 10.828], [10.326, 4.081, 6.084], [7.068, 9.426, 5.779], [8.041, 10.284, 8.378], [0.317, 2.795, 8.278], [3.71, 8.732, 12.572], [0.924, 3.367, 12.46], [9.375, 7.399, 7.329], [2.1, 6.208, 6.878], [9.219, 7.242, 5.712], [4.06, 9.236, 6.038], [2.875, 1.327, 7.083], [0.664, 1.756, 12.718], [3.12, 4.274, 8.303], [8.546, 5.795, 5.387], [8.722, 3.789, 11.548], [6.176, 9.852, 11.96], [1.636, 7.568, 6.105], [7.765, 7.86, 11.326], [5.764, 4.244, 8.278], [7.814, 3.498, 10.136], [3.211, 2.377, 11.119], [8.265, 1.59, 6.214], [4.304, 8.245, 9.057], [0.501, 6.83, 10.388], [2.631, 3.384, 12.269], [7.629, 10.149, 9.907], [0.289, 7.352, 5.179], [3.415, 0.221, 6.039], [9.545, 6.129, 10.176], [3.318, 9.133, 10.016], [9.588, 9.929, 8.043], [8.086, 5.269, 12.036], [5.011, 8.679, 14.837], [9.698, 10.093, 12.749], [7.849, 1.303, 7.793], [10.303, 8.498, 8.092], [2.657, 5.803, 8.353], [1.519, 5.964, 9.469], [7.112, 9.356, 7.411], [8.732, 4.411, 6.205], [4.313, 8.902, 7.59], [8.168, 8.371, 5.178], [0.91, 1.642, 9.241], [1.572, 9.948, 11.88], [0.186, 8.246, 9.625], [4.19, 2.051, 7.729], [7.878, 3.098, 5.713], [6.286, 2.175, 15.893], [4.341, 5.649, 19.958], [0.769, 5.66, 19.928], [9.78, 0.67, 17.771], [0.829, 4.059, 23.55], [7.906, 0.858, 15.948], [4.331, 4.06, 23.55], [0.83, 9.308, 23.551], [9.582, 1.65, 21.541], [4.027, 2.667, 18.994], [4.852, 3.72, 15.895], [7.83, 9.307, 23.55], [7.83, 10.189, 17.644], [9.155, 7.544, 16.158], [5.935, 7.185, 19.373], [4.332, 9.308, 23.55], [2.633, 6.758, 19.416], [6.081, 9.625, 21.731], [6.079, 1.652, 21.541], [9.582, 9.625, 21.73], [7.916, 6.067, 19.724], [4.074, 7.926, 18.826], [0.723, 4.369, 18.01], [2.58, 8.158, 23.121], [4.327, 6.868, 23.488], [1.005, 3.566, 16.348], [9.582, 2.908, 23.123], [7.719, 3.57, 15.956], [4.331, 5.493, 22.02], [7.833, 4.059, 23.551], [7.833, 6.866, 23.491], [4.332, 1.618, 23.498], [9.754, 7.038, 19.437], [2.58, 4.377, 21.732], [7.904, 6.04, 16.076], [9.259, 8.653, 18.338], [9.582, 4.372, 21.728], [6.081, 2.908, 23.124], [9.582, 8.157, 23.122], [6.585, 8.887, 18.729], [0.831, 6.866, 23.495], [4.332, 0.246, 22.025], [2.575, 6.904, 21.537], [4.352, 0.363, 19.958], [0.832, 1.617, 23.496], [1.142, 2.78, 19.207], [7.819, 4.803, 17.634], [0.662, 9.644, 17.877], [2.583, 1.655, 21.543], [2.399, 0.156, 17.758], [9.764, 1.814, 19.408], [2.581, 2.91, 23.125], [0.76, 0.347, 19.92], [0.413, 8.815, 16.116], [2.612, 1.318, 19.382], [6.082, 4.375, 21.733], [6.082, 6.901, 21.539], [5.852, 1.71, 19.363], [6.494, 3.376, 18.441], [1.122, 8.098, 19.117], [7.837, 0.873, 19.669], [7.832, 0.243, 22.023], [0.83, 5.495, 22.021], [5.914, 0.812, 17.544], [9.85, 6.006, 17.684], [7.831, 1.616, 23.493], [0.832, 0.245, 22.024], [6.067, 5.966, 17.835], [7.833, 5.492, 22.021], [9.584, 6.9, 21.539], [6.081, 8.158, 23.121], [2.582, 9.629, 21.734], [5.957, 1.58, 14.116], [6.692, 5.265, 14.247], [10.34, 3.769, 11.274], [0.669, 8.318, 13.597], [9.301, 7.573, 14.24], [6.332, 1.682, 11.793], [2.53, 7.518, 14.557], [4.642, 6.316, 13.633], [3.694, 0.869, 11.54], [9.29, 3.544, 18.502], [7.295, 9.712, 14.096], [4.46, 9.385, 17.02], [2.712, 4.928, 14.746], [4.503, 4.448, 17.898], [7.676, 8.798, 16.252], [2.491, 5.488, 17.84], [9.736, 2.443, 15.05]]}, "run_times": ["melt and quench of 2 cells with the learned potential PET-MAD, 64 runs (161 atoms): 2,506 to 7,075 s each on 4 vCPUs (AMD EPYC, Intel Xeon).", "r²SCAN relaxation, 128 runs (161 atoms): 135 to 1,122 s each on 16 vCPUs (AMD EPYC, Intel Xeon).", "HSE06 single point, 4 runs (161 atoms): 545 to 1,214 s each on 16 vCPUs (AMD EPYC, Intel Xeon)."]}